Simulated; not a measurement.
{"formula": "CsN3O4", "space_group": "Pca2_1", "property": "elastic stiffness", "method": {"name": "r²SCAN, from the stresses under strains of about 1% with the atoms relaxed, at 0 K", "program": "dft", "known_error": "In our tests of r²SCAN on semiconductors and insulators without moments, the bulk modulus was typically 6% from the measured one (167 crystals), and the shear modulus 4%, mostly too high (57)."}, "notes": ["The constants are the independent ones, in Voigt's notation, with x along a and y in the plane of a and b.", "The first three moduli are a polycrystal's, as Hill's means of Reuss's and Voigt's bounds, and they give the sound speeds and the Debye temperature. The hydrostatic bulk modulus is a single crystal's, in the limit of zero pressure. The minimum conductivity is Cahill's estimate of what vibrations alone would carry in the same solid fully disordered, at high temperature, and isn't the crystal's.", "An elastically stable crystal can still have unstable vibrations.", "The remaining notes are on the crystal's structure and ground state.", "The gap in r²SCAN is typically 20 to 30% too narrow, by our tests."], "structure": {"cell": {"a": 14.88, "b": 7.783, "c": 9.088}, "sites": [["Cs", "4a", 0.0396, 0.0737, 0], ["Cs", "4a", 0.1555, 0.4274, 0.4021], ["N", "4a", 0.0616, 0.6581, 0.9045], ["N", "4a", 0.089, 0.5894, 0.774], ["N", "4a", 0.1089, 0.604, 0.0256], ["N", "4a", 0.1993, 0.0715, 0.6844], ["N", "4a", 0.199, 0.9392, 0.3413], ["N", "4a", 0.2138, 0.9566, 0.7959], ["O", "4a", 0.0327, 0.609, 0.6741], ["O", "4a", 0.1022, 0.7022, 0.1317], ["O", "4a", 0.1184, 0.1093, 0.671], ["O", "4a", 0.1377, 0.0394, 0.309], ["O", "4a", 0.1475, 0.4643, 0.0322], ["O", "4a", 0.1631, 0.525, 0.7527], ["O", "4a", 0.1883, 0.8188, 0.4278], ["O", "4a", 0.2428, 0.1269, 0.1005]], "relaxed_in": "r²SCAN", "starting_structure": "a measured one from the Crystallography Open Database"}, "values": {"bulk_modulus_GPa": 14.1, "shear_modulus_GPa": 6.1, "young_modulus_GPa": 16.1, "poisson_ratio": 0.31, "elastically_stable": true, "elastic_constants_GPa": {"C11": 30.4, "C12": 7.1, "C13": 9.5, "C22": 22.6, "C23": 8.6, "C33": 24.7, "C44": 3.3, "C55": 7.9, "C66": 4.4}, "density_g_per_cm3": 3.02, "hydrostatic_bulk_modulus_GPa": 14.0, "bulk_modulus_bounds_GPa": [14.0, 14.2], "shear_modulus_bounds_GPa": [5.6, 6.6], "universal_anisotropy_index": 0.88, "bulk_over_shear_modulus": 2.31, "young_moduli_along_x_y_z_GPa": [26.0, 19.1, 19.8], "linear_compressibilities_along_x_y_z_per_TPa": [18.8, 29.6, 22.9], "longitudinal_sound_speed_km_per_s": 2.72, "transverse_sound_speed_km_per_s": 1.43, "mean_sound_speed_km_per_s": 1.59, "debye_temperature_K": 187, "minimum_lattice_thermal_conductivity_W_per_m_K": 0.48}, "measured": ["Measured on CsN(NO2)2 (phase not stated): density 3.05 g/cm³."], "ground_state": {"method": "r²SCAN", "program": "dft", "energy_above_hull_meV_per_atom": 248, "magnetic_order": "none"}, "run_times": {"this_property": ["r²SCAN relaxation in a fixed cell for the elastic constants, 6 runs (64 atoms, 16 k-points): from 3.1 min (8 steps) to 10 min (9 steps) on 4 vCPUs, summing to 33 min.", "r²SCAN relaxation in a fixed cell for the elastic constants (64 atoms, 16 k-points, 6 steps): 64 s on 16 vCPUs (Intel Xeon).", "Together these used 2.5 vCPU-hours."]}}